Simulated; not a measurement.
{"material": "amorphous SiO₂", "defect": "C in place of O", "method": "These results are calculated by density functional theory, in the hybrid HSE06 unless a key names another functional. The film is modelled by 6 periodic cells, with no surface, which were chosen from 12 for a low energy, a wide gap and few dangling bonds. First the learned potential PET-MAD-S 1.6 quenched them from the melt at about 80 K/ps, with springs to keep hot anions from pairing. r²SCAN then aged each by keeping whichever of over 100 local disturbances lowered it, and r²SCAN+rVV10 relaxed it to zero stress. Plain r²SCAN then relaxed its atoms once more. Each site is a random O atom of a cell. The film only relaxes about the defect, and isn't melted or annealed with it, so an impurity that was there during growth may be bonded otherwise. Our plane-wave PAW DFT code relaxed each charge at fixed volume and spin, first in r²SCAN (500 eV) from distorted starts and from the neighbouring charges' structures, and then in HSE06 (450 eV) from the best of those, at the k-point (¼, ¼, ¼), with Γ too for the band edges. Spin–orbit coupling and zero-point motion are left out. Charged cells have Kumagai and Oba's correction, and vertical levels that of Gake et al., both in our own code, with the film's dielectric constants from perturbation theory in r²SCAN, at Γ in one to three of its cells.", "known_error": "In our tests, mostly on vacancies, H and main-group guests in oxides and nitrides, a site's thermodynamic level in HSE06 moved by 0.05 eV in VASP at the same structures (root mean square), by 0.2 in a cell four times as large, and by 0.2 with 60% more starts, which moved a mean of six sites by 0.1. Most hardly moved, and a few by 1 eV or more. Those starts moved HSE06's vertical levels by 0.4 eV, and formation energies in both HSE06 and r²SCAN by 0.2, apart from two sites in Si₃N₄. Where we compared them, HSE06's gaps of such cells lay from about 1.5 eV under measured ones (SiO₂ and AlN) to about 1 over (Nb₂O₅), so whether a level near an edge is in a real film's gap isn't settled.", "check_against_measurements": "In HSE06, eleven vertical levels in amorphous oxides were 0.9 eV from measured absorption, photoemission and detrapping energies (root mean square), which misses our bar of 0.6, though an absorption also has the attraction that these leave out. The error in a change was 1.2 eV, against 2.1 for predicting none. HSE06's thermodynamic levels in two silicate glasses failed against redox potentials in melts: under 80% of pairs were in order, and changes were worse than predicting none. A melt compensates each charge and these cells don't, and the errors follow the defect's charge, by about 1 eV for each unit.", "warnings": ["Some of these results are doubtful; see the notes after them."], "definitions": "A level is the Fermi level at which two relaxed charges are equal in energy, whatever barrier lies between them. A vertical level keeps the atoms of its first charge, and has no attraction between electron and hole. Each method's edges are its own highest filled and lowest empty levels of the same cell with nothing added. They can be tail states, and they and the film's own traps can lie on the miscoordinated atoms that a fast quench leaves. U is the level at which a charge gains an electron less that at which it loses one. It is given only at sites where every carrier is on or beside the defect, so its mean needn't be the difference of the mean levels. A carrier counts as spread if under about half of it lies in a sphere of 15 atoms' volume. So small a cell can't hold a shallow, hydrogen-like state. A state with no unpaired electron is spin-restricted. Each method has its own state of each charge, which is the lowest that it found, except that one with a spread carrier has to be 0.7 eV lower to count, and one with a carrier trapped elsewhere 0.5 eV. Charges that weren't tried can be lower, as the film itself can trap further carriers. A bond is any contact within 0.45 Å of the covalent radii's sum that no third atom bridges at over 80°. Formation energies have the Fermi level at the method's own valence edge, and exchange atoms with graphite and O₂ molecules. They leave out what the glass itself gained, where undoing the defect shows a gain. An atom's spin or share is that in its Voronoi cell.", "charges_tried": ["+2", "+1", "0", "−1", "−2"], "site": "4 of 6", "place_angstrom": [2.23, 5.91, 9.3], "bonds_of_the_O_that_was_there_in_r2scan": "Si at 1.61, Si at 1.62 Å", "the_host_cells_atoms_by_number_of_bonds_in_r2scan": {"O": {"2": 72}, "Si": {"4": 36}}, "structure_before_relaxing_made_from_the_r2scan_host": {"lattice_angstrom": [[11.41, 0.223, 0.147], [0.223, 12.046, -0.093], [0.147, -0.094, 12.041]], "positions_angstrom": {"O1": [6.45, 6.72, 9.76], "O2": [4.02, 2.93, 5.45], "O3": [10.4, 8.56, 7.47], "O4": [5.74, 7.65, 3.22], "O5": [7.11, 5.96, 4.76], "O6": [0.32, 7.21, 5.34], "O7": [8.82, 6.35, 10.98], "O8": [1.37, 2.46, 5.57], "O9": [2.19, 7.84, 0.59], "O10": [10.82, 7.59, 9.81], "O11": [8.54, 3.82, 3.38], "O12": [9.56, 9.75, 0.67], "O13": [0.62, 6.13, 2.06], "O14": [2.11, 3.49, 10.1], "O15": [2.99, 0.72, 0.73], "O16": [9.32, 1.79, 11.4], "O17": [7.53, 3.39, 10.34], "O18": [2.1, 5.39, -0.1], "O19": [8.38, 8.29, 9.2], "O20": [4.98, 0.57, 4.84], "O21": [0.73, 9.84, 1.33], "O22": [10.17, 10.09, 9.67], "O23": [11.16, 5.97, 7.54], "O24": [3.62, 11.52, 2.97], "O25": [10.0, 3.88, 6.52], "O26": [7.49, 8.54, 4.92], "O27": [10.43, 8.42, 2.69], "O28": [8.2, 3.86, 0.78], "O29": [3.13, 5.92, 2.19], "O30": [2.86, -0.24, 10.22], "O31": [2.95, 11.1, 7.57], "O32": [11.42, 5.29, 10.76], "O33": [10.65, 7.32, 0.34], "O34": [8.27, 2.16, 5.46], "O35": [7.47, 8.48, 11.68], "O36": [3.11, 10.21, 0.08], "O37": [9.35, 5.94, 2.15], "O38": [6.85, 1.59, 12.06], "O39": [8.44, 2.44, 8.03], "O40": [0.8, 11.22, 8.96], "O41": [5.89, 10.27, 3.75], "O42": [2.76, 7.3, 4.4], "O43": [5.35, 11.64, 11.32], "O44": [9.19, 6.81, 5.99], "O45": [11.1, 11.71, 11.49], "O46": [2.26, 4.69, 4.49], "O47": [6.73, 4.58, 8.16], "O48": [2.59, 4.38, 7.09], "O49": [1.54, 11.88, 5.49], "O50": [7.61, 9.15, 2.22], "O51": [5.39, 0.44, 1.81], "O52": [3.8, 2.08, 2.99], "O53": [6.28, 2.6, 3.87], "O54": [11.81, 1.99, 10.95], "O55": [10.29, 11.2, 2.79], "O56": [11.46, 3.49, 8.66], "O57": [3.84, 10.42, 5.31], "O58": [6.74, 5.4, 2.25], "O59": [1.11, 9.35, 10.81], "O60": [11.14, 1.33, 4.03], "O61": [2.44, 7.03, 6.97], "O62": [10.72, 1.42, 1.46], "O63": [1.68, 9.3, 5.96], "O64": [4.7, 5.42, 4.09], "O65": [1.8, 1.4, 8.53], "O66": [9.22, 4.8, 8.84], "O67": [4.54, 5.96, 8.07], "O68": [8.6, 1.27, 3.06], "O69": [7.46, 11.13, 0.4], "O70": [6.77, 7.05, 7.12], "O71": [10.57, 1.37, 6.57], "Si72": [7.89, 2.45, 3.93], "Si73": [8.23, 4.77, 2.11], "Si74": [3.82, 0.72, 2.11], "Si75": [6.12, 0.23, 0.39], "Si76": [1.97, 6.35, 1.17], "Si77": [8.0, 2.65, 11.69], "Si78": [2.95, 5.78, 7.85], "Si79": [3.76, 11.54, 11.54], "Si80": [0.41, 1.15, 5.37], "Si81": [2.25, 11.88, 8.77], "Si82": [7.95, 3.77, 8.85], "Si83": [1.83, 7.72, 5.65], "Si84": [2.46, 10.69, 6.08], "Si85": [10.61, 7.2, 6.61], "Si86": [1.05, 2.46, 9.49], "Si87": [10.56, 6.99, 1.92], "Si88": [4.66, 11.19, 4.19], "Si89": [10.52, 4.55, 7.9], "Si90": [2.54, 3.59, 5.66], "Si91": [7.95, 9.63, 0.71], "Si92": [9.93, 8.66, 9.0], "Si93": [10.43, 6.55, 10.97], "Si94": [10.15, 0.79, 2.86], "Si95": [11.5, 10.68, 10.33], "Si96": [10.6, 9.87, 1.92], "Si97": [6.05, 6.09, 3.54], "Si98": [10.74, 1.23, 11.89], "Si99": [1.75, 9.32, 0.18], "Si100": [3.17, 5.84, 3.8], "Si101": [6.7, 8.92, 3.54], "Si102": [7.73, 7.46, 10.43], "Si103": [1.66, 4.98, 10.49], "Si104": [4.8, 2.09, 4.31], "Si105": [9.32, 2.41, 6.65], "Si106": [7.63, 7.13, 5.74], "Si107": [6.13, 6.09, 8.27], "C108": [2.23, 5.91, 9.3]}}, "gap_in_hse06_ev": 7.47, "gap_in_r2scan_ev": 6.37, "levels": [{"charges": "+2/+1", "above_valence_edge_in_hse06_ev": 1.22, "below_conduction_edge_in_hse06_ev": 6.26, "above_valence_edge_in_r2scan_ev": 0.15}, {"charges": "+1/0", "above_valence_edge_in_hse06_ev": 2.25, "below_conduction_edge_in_hse06_ev": 5.22, "above_valence_edge_in_r2scan_ev": 1.27}, {"charges": "0/−1", "above_valence_edge_in_hse06_ev": 5.3, "below_conduction_edge_in_hse06_ev": 2.17, "above_valence_edge_in_r2scan_ev": 4.41}, {"charges": "−1/−2", "above_valence_edge_in_hse06_ev": 7.4, "below_conduction_edge_in_hse06_ev": 0.07, "above_valence_edge_in_r2scan_ev": 6.5}], "vertical_levels": [{"from_charge": "+2", "to_charge": "+1", "above_valence_edge_in_hse06_ev": 3.01, "below_conduction_edge_in_hse06_ev": 4.46}, {"from_charge": "+1", "to_charge": "+2", "above_valence_edge_in_hse06_ev": -1.0, "below_conduction_edge_in_hse06_ev": 8.47, "notes_on_hse06": ["Here it lies within the valence band."]}, {"from_charge": "+1", "to_charge": "0", "above_valence_edge_in_hse06_ev": 5.0, "below_conduction_edge_in_hse06_ev": 2.47}, {"from_charge": "0", "to_charge": "+1", "above_valence_edge_in_hse06_ev": 0.24, "below_conduction_edge_in_hse06_ev": 7.23}, {"from_charge": "0", "to_charge": "−1", "above_valence_edge_in_hse06_ev": 6.59, "below_conduction_edge_in_hse06_ev": 0.88}, {"from_charge": "−1", "to_charge": "0", "above_valence_edge_in_hse06_ev": 3.98, "below_conduction_edge_in_hse06_ev": 3.49}, {"from_charge": "−1", "to_charge": "−2", "above_valence_edge_in_hse06_ev": 8.49, "below_conduction_edge_in_hse06_ev": -1.01, "notes_on_hse06": ["Here it lies within the conduction band."]}, {"from_charge": "−2", "to_charge": "−1", "above_valence_edge_in_hse06_ev": 6.28, "below_conduction_edge_in_hse06_ev": 1.19}], "u_by_charge_in_hse06_ev": {"+1": 1.03, "0": 3.05, "−1": 2.1}, "states_in_hse06": [{"charge": "+2", "unpaired_electrons": 0, "carriers": "on or beside the defect", "lowest_of_the_charges_tried_at_fermi_levels": "below 1.22 eV", "formation_energy_in_r2scan_ev": 6.58, "correction_included_in_hse06_ev": 1.68, "bonds_of_the_added_C": "O at 1.25, Si at 1.90, Si at 1.94 Å", "new_bonds_between_anions": ["O14–C108 at 1.25 Å"], "unpaired_electrons_tried_in_either_method": [0, 2], "starts": {"HSE06": 1, "r²SCAN": 12}, "largest_force_ev_per_angstrom": 0.041, "relaxed_positions_of_atoms_that_moved_over_0.15_angstrom": {"O2": [4.04, 2.95, 5.27], "O3": [10.15, 8.61, 7.51], "O6": [0.39, 7.29, 5.64], "O7": [8.73, 6.45, 10.84], "O9": [1.77, 7.39, 0.01], "O10": [10.64, 7.95, 9.96], "O11": [8.45, 3.71, 3.3], "O13": [0.34, 6.16, 2.26], "O14": [2.31, 3.88, 9.88], "O15": [2.94, 0.37, 0.74], "O17": [7.39, 3.25, 10.31], "O18": [1.91, 5.08, 0.39], "O19": [8.21, 8.61, 9.33], "O20": [4.83, 0.48, 4.9], "O21": [0.73, 9.41, 1.23], "O22": [10.14, 10.41, 9.5], "O23": [10.98, 6.06, 7.75], "O24": [3.61, 11.33, 2.98], "O27": [10.25, 8.46, 2.77], "O29": [2.9, 6.51, 2.5], "O30": [2.86, -0.47, 10.26], "O31": [3.13, 11.38, 7.54], "O32": [11.56, 5.77, 10.77], "O33": [10.41, 7.3, 0.48], "O35": [7.38, 8.45, 11.79], "O36": [3.09, 9.84, -0.04], "O37": [9.11, 5.95, 2.25], "O40": [0.88, 11.43, 8.81], "O42": [2.89, 7.28, 5.0], "O43": [5.36, 11.43, 11.33], "O45": [11.29, 11.94, 11.36], "O48": [2.68, 4.32, 6.97], "O51": [5.37, 0.28, 1.78], "O52": [3.77, 1.9, 2.93], "O53": [6.28, 2.36, 3.81], "O54": [11.92, 2.37, 11.09], "O55": [10.53, 11.2, 2.65], "O56": [11.66, 3.63, 8.67], "O57": [3.74, 10.27, 5.32], "O58": [6.57, 5.3, 2.26], "O59": [1.02, 9.47, 10.61], "O61": [2.29, 6.93, 7.5], "O63": [1.77, 9.3, 6.52], "O65": [2.09, 1.56, 8.83], "O66": [9.31, 4.56, 9.08], "Si73": [8.06, 4.7, 2.1], "Si74": [3.8, 0.51, 2.11], "Si76": [1.72, 6.25, 1.5], "Si78": [3.1, 5.6, 7.84], "Si79": [3.77, 11.25, 11.55], "Si81": [2.39, 11.99, 8.8], "Si83": [1.85, 7.74, 6.15], "Si85": [10.52, 7.24, 6.72], "Si86": [1.15, 2.61, 9.55], "Si87": [10.28, 7.0, 2.05], "Si92": [9.75, 8.93, 9.03], "Si93": [10.28, 6.8, 11.0], "Si95": [11.51, 10.91, 10.16], "Si98": [10.82, 1.42, 11.89], "Si99": [1.62, 9.17, -0.07], "Si100": [3.13, 6.01, 4.04], "Si102": [7.61, 7.59, 10.44], "Si103": [1.64, 5.84, 11.12], "Si104": [4.77, 1.96, 4.24], "C108": [2.51, 5.09, 9.61]}}, {"charge": "+1", "unpaired_electrons": 1, "carriers": "on or beside the defect", "lowest_of_the_charges_tried_at_fermi_levels": "above 1.22 eV and below 2.25 eV", "formation_energy_in_r2scan_ev": 6.73, "correction_included_in_hse06_ev": 0.43, "bonds_of_the_added_C": "O at 1.52, Si at 1.76, Si at 1.85 Å", "new_bonds_between_anions": ["O14–C108 at 1.52 Å"], "atoms_with_most_spin": [{"atom": "C108", "spin": 0.82}], "unpaired_electrons_tried_in_either_method": [1, 3], "starts": {"HSE06": 1, "r²SCAN": 16}, "largest_force_ev_per_angstrom": 0.026, "relaxed_positions_of_atoms_that_moved_over_0.15_angstrom": {"O6": [0.4, 7.29, 5.47], "O7": [8.66, 6.42, 11.05], "O9": [2.07, 7.71, 0.42], "O13": [0.53, 6.34, 2.31], "O14": [2.11, 3.79, 10.05], "O18": [1.84, 5.15, 0.4], "O27": [10.28, 8.52, 2.75], "O29": [3.08, 6.24, 2.4], "O31": [3.09, 11.3, 7.53], "O32": [11.2, 5.25, 11.0], "O33": [10.57, 7.32, 0.47], "O42": [2.93, 7.22, 4.82], "O45": [11.28, 11.84, 11.41], "O48": [2.65, 4.25, 7.01], "O54": [11.89, 2.24, 11.02], "O61": [2.29, 6.9, 7.33], "O63": [1.82, 9.25, 6.34], "O65": [1.93, 1.51, 8.66], "Si76": [1.87, 6.44, 1.41], "Si78": [3.04, 5.58, 7.85], "Si83": [1.89, 7.69, 5.97], "Si87": [10.45, 7.06, 2.06], "Si93": [10.26, 6.6, 11.11], "Si100": [3.21, 5.87, 3.97], "Si103": [1.38, 5.05, 10.99], "C108": [2.35, 5.2, 9.53]}}, {"charge": "0", "unpaired_electrons": 2, "carriers": "on or beside the defect", "lowest_of_the_charges_tried_at_fermi_levels": "above 2.25 eV and below 5.30 eV", "formation_energy_in_r2scan_ev": 8.0, "bonds_of_the_added_C": "Si at 1.80, Si at 1.81 Å", "atoms_with_most_spin": [{"atom": "C108", "spin": 1.7}], "unpaired_electrons_tried_in_either_method": [0, 2], "starts": {"HSE06": 1, "r²SCAN": 15}, "largest_force_ev_per_angstrom": 0.008, "relaxed_positions_of_atoms_that_moved_over_0.15_angstrom": {"O9": [2.14, 7.73, 0.45], "O18": [1.93, 5.18, 0.13], "O32": [11.3, 5.2, 10.88], "O67": [4.62, 6.0, 7.92], "Si103": [1.54, 4.91, 10.67]}}, {"charge": "−1", "unpaired_electrons": 1, "carriers": "on or beside the defect", "lowest_of_the_charges_tried_at_fermi_levels": "above 5.30 eV and below 7.40 eV", "formation_energy_in_r2scan_ev": 12.41, "correction_included_in_hse06_ev": 0.43, "bonds_of_the_added_C": "Si at 1.75, Si at 1.75 Å", "atoms_with_most_spin": [{"atom": "C108", "spin": 0.8}], "unpaired_electrons_tried_in_either_method": [1], "starts": {"HSE06": 1, "r²SCAN": 12}, "largest_force_ev_per_angstrom": 0.016, "relaxed_positions_of_atoms_that_moved_over_0.15_angstrom": {"O18": [1.88, 5.16, 0.1], "O67": [4.64, 5.94, 7.85], "C108": [2.41, 6.22, 9.51]}}, {"charge": "−2", "unpaired_electrons": 0, "lowest_of_the_charges_tried_at_fermi_levels": "above 7.40 eV", "formation_energy_in_r2scan_ev": 18.9, "correction_included_in_hse06_ev": 1.71, "bonds_of_the_added_C": "Si at 1.68, Si at 1.69 Å", "unpaired_electrons_tried_in_either_method": [0], "starts": {"HSE06": 1, "r²SCAN": 6}, "largest_force_ev_per_angstrom": 0.047, "relaxed_positions_of_atoms_that_moved_over_0.15_angstrom": {"O15": [2.97, 0.59, 0.8], "O18": [1.82, 5.13, 0.09], "O42": [2.68, 7.39, 4.27], "O44": [9.27, 6.78, 5.84], "O61": [2.59, 7.0, 6.8], "O67": [4.66, 5.98, 7.76], "O70": [6.97, 7.05, 7.15], "Si76": [1.87, 6.23, 1.2], "Si78": [2.99, 5.9, 8.0], "Si103": [1.75, 5.11, 10.48], "C108": [2.42, 6.32, 9.54]}}], "notes_on_the_results": {"warnings": ["HSE06 often shares a hole between two O in silica, as at five of our six sites of Al there, where spin resonance finds it on one."]}}